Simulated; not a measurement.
{"formula": "MgCoGaO4", "space_group": "P4_122", "property": "electric field gradients and quadrupole couplings", "method": {"name": "r²SCAN+U (U = 2.3 eV on Co)", "program": "dft", "known_error": "In our tests on 74 crystals, none a known magnet or with a U, 83 quadrupole couplings lay typically 10% from the measured ones, but small ones can be far off, and in four salts with nearly degenerate d orbitals Fe's Mössbauer splittings were mostly 1.6 to 3 times too large."}, "notes": ["The gradients are for atoms at rest. Vzz is the tensor's principal value of largest size. A coupling is the size of eQVzz/h, for the isotope's tabulated quadrupole moment Q (Stone, IAEA, INDC(NDS)-0833, 2021). A site's number counts its element's sites in the structure's order.", "The remaining notes are on the crystal's structure and ground state.", "In a compound of low-spin Fe, Co or Ni without moments, the gap in r²SCAN+U can be too wide as well as too narrow."], "caution": "Some of these results are doubtful; see the notes after them.", "structure": {"cell": {"a": 5.767, "c": 8.107}, "sites": [["Mg", "4a", 0, 0.2508, 0], ["Co", "4b", 0.5, 0.252, 0], ["Ga", "4c", 0.2534, 0.2534, 0.375], ["O", "8d", 0.017, 0.2628, 0.7485], ["O", "8d", 0.2628, 0.4863, 0.9863]], "relaxed_in": "r²SCAN+U (U = 2.3 eV on Co)", "starting_structure": "a calculated one from the Open Quantum Materials Database"}, "values": {"sites": {"Mg": {"Vzz_1e21_V_per_m2": -0.24, "asymmetry": 0.93, "isotope": "25Mg", "quadrupole_coupling_size_MHz": 1.14, "highest_NQR_line_MHz": 0.305}, "Co": {"Vzz_1e21_V_per_m2": -0.69, "asymmetry": 0.72, "isotope": "59Co", "quadrupole_coupling_size_MHz": 6.98, "highest_NQR_line_MHz": 1.41}, "Ga": {"Vzz_1e21_V_per_m2": -2.41, "asymmetry": 0.89, "Vzz_axis": "at 36° to its shortest bond (to O)", "isotope": "69Ga", "quadrupole_coupling_size_MHz": 9.97, "highest_NQR_line_MHz": 5.6}, "O1": {"Vzz_1e21_V_per_m2": 8.93, "asymmetry": 0.62, "isotope": "17O", "quadrupole_coupling_size_MHz": 5.53, "highest_NQR_line_MHz": 1.56}, "O2": {"Vzz_1e21_V_per_m2": -8.17, "asymmetry": 0.48, "isotope": "17O", "quadrupole_coupling_size_MHz": 5.06, "highest_NQR_line_MHz": 1.46}}}, "ground_state": {"method": "r²SCAN+U", "program": "dft", "energy_above_hull_meV_per_atom": 0, "magnetic_order": "none"}, "notes_on_the_results": {"notes": ["By Löwdin's projections, Ga's p orbital along the axis of Vzz holds 0.44 electrons, and the two across it 0.43 each on average. These counts move charge from anions to cations, so they compare only between sites with like neighbours, and to about 0.03 electron. In our tests an imbalance of under 0.2 electron followed the gradient poorly.", "Where the asymmetry is near 1, Vzz's sign and axis say little."]}, "run_times": {"this_property": ["r²SCAN+U single point with electric field gradients (28 atoms, 150 k-points): 84 s on 4 vCPUs (Intel Xeon).", "r²SCAN+U single point (28 atoms, 150 k-points): 95 s on 4 vCPUs (Intel Xeon).", "Together these used 12 vCPU-minutes."]}}